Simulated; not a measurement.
{"formula": "MnRhGe", "space_group": "P6_3/mmc", "property": "magnetocrystalline anisotropy and orbital moments", "method": {"name": "r²SCAN with spin–orbit coupling, in the projected form, by second variation, summed by tetrahedra", "program": "dft", "known_error": "On 20 ferromagnetic metals in our tests, given their measured structures and orders, it had the measured easy direction for 16 and the anisotropy constant within a factor of two for 10, but another order can reverse its sign. r²SCAN has no unique form for spins that can tilt. On 60 random magnets with small cells, in the DFT code but with smearing, older PAW data and coarser k-meshes, the spin–orbit part in its multicollinear form, which we trust less, differed from the projected form's by a median of 21%, and had the other sign for 6. In the projected form, second variation came within 10% of self-consistent runs for 56 of the 58 of those that had both."}, "notes": ["The anisotropy field is 2K/M, the magnetic hardness is √(K/μ₀M²), and the bound on the energy product is for a coercivity as large as that field.", "The anisotropy is for 0 K, and includes the dipolar energy. We haven't tested the orbital moments against measurements.", "The remaining notes are on the crystal's structure and ground state.", "The crystal lies 69 meV per atom above another structure of this formula, a measured one (COD 1535989) in space group Ima2.", "r²SCAN can give a metal moments that are too large, or that the real one lacks, and can choose the wrong order.", "r²SCAN's large moments on Mn made several metals' volumes over 5% too large in our tests."], "values": {"anisotropy_constant_MJ_per_m3": 1.83, "anisotropy_energy_meV_per_magnetic_atom": 0.49, "easy_axis": "c", "direction_is_clear_of_the_k_point_error": true, "anisotropy_field_T": 4.4, "magnetic_hardness_parameter": 1.44, "bound_on_the_energy_product_kJ_per_m3": 221, "spin_magnetisation_T": 1.05, "orbital_moments_μB": {"spins along c": {"Mn": 0.016, "Rh": 0.002}, "spins along a": {"Mn": 0.012, "Rh": 0.006}}}, "structure": {"cell": {"a": 4.259, "c": 5.497}, "sites": [["Mn", "2a", 0, 0, 0], ["Rh", "2c", "1/3", "2/3", 0.25], ["Ge", "2d", "1/3", "2/3", 0.75]], "relaxed_in": "r²SCAN", "starting_structure": "a guess, made by putting other elements into a known structure and scaling its cell"}, "ground_state": {"method": "r²SCAN", "program": "dft", "energy_above_hull_meV_per_atom": 69, "magnetic_order": "ferromagnetic"}, "notes_on_the_results": {"notes": ["Spin–orbit coupling is added to the collinear state by second variation. In r²SCAN the spin moments within atomic spheres are Mn 3.89, Rh 0.11, Ge −0.08 μB.", "The easy axis is c. Spins at right angles to it, along a, cost 0.49 meV per magnetic atom more, so K = 1.83 MJ/m³, to within about 0.15 from the k-points and how they are summed.", "In meV per magnetic atom, the energy along a less that along c is made of +0.46 from spin–orbit coupling in second variation with smearing, −0.05 from removing the smearing and +0.08 from the dipolar fields between the atoms (without a sample's shape). Half the change in each element's spin–orbit energy is Mn +0.02, Rh +0.39, Ge +0.01. That splits what two elements cause together equally between them, and would add up to the first part if second order were exact.", "Orbital moments are means over a site's atoms, projected on orthogonalised (Löwdin) atomic orbitals, in second variation, and positive where parallel to the atom's spin.", "The dipolar part is summed over the spin density of the run without spin–orbit coupling. It leaves out each atom's field on itself, taking an atom to be all the points that lie nearest to it.", "In its projected form, r²SCAN sees the spin density only along the direction that is being tested, so a tilt of the spins away from that direction has no exchange field.", "The finest k-mesh has 4,536 points. The directions' energies are summed on it by tetrahedra, which have no smearing but converge more slowly with the k-mesh. The density, the spin and orbital moments and the elements' shares have a Gaussian smearing of 0.1 eV. The PAW data and the cutoff, of 528 eV, are the defaults of the DFT code."]}, "run_times": {"this_property": ["r²SCAN single point (6 atoms, 567 k-points, spin-polarised): 12 s on 4 vCPUs (Intel Xeon).", "NumPy and SciPy, dipolar sum over the spin density: 4 s on 4 vCPUs (Intel Xeon).", "r²SCAN single point with force-theorem magnetic anisotropy, continued from the converged state (6 atoms, 567 k-points, 4,536-point k-mesh for the non-self-consistent bands, spin-polarised): 96 s on 4 vCPUs (Intel Xeon).", "Together these used 7.5 vCPU-minutes."]}}